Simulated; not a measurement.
{"material": "amorphous SiO₂/largely crystalline HfO₂ with an oxide layer of 75% Mo and 25% Te", "family": "dipole layers between amorphous silica and largely crystalline hafnia", "design": {"dopant": "Te", "codopant": "Mo", "share": 75}, "added_cations_1e14_per_cm2": {"Mo": 5.44, "Te": 1.81}, "method": "Learned potentials made this structure. NEP89 quenched the two films, and PET-MAD relaxed them, and then, with every mass set to 25 u, melted the middle of the stack at 5000 K, held it at 3200 K for 4.5 ps, cooled it to 1400 K in 9 ps and then to 100 K, and relaxed it. r²SCAN at 500 eV (PAW, Γ point, dipole correction) then relaxed it for up to 12 steps, towards 0.12 eV/Å. Atoms tagged 0 stayed where the potentials put them, and those tagged 2 moved as one body. The undoped stacks' and crystalline oxides' values were calculated beforehand in the DFT code, with the same PAW files. A threshold shift is the vacuum step of a blank, which is the same stack with a layer of HfO₂, less this stack's.", "check_against_measurements": "This method missed its check: for six elements, differences between mean shifts were 0.32 V off, where 0.25 was allowed and predicting no change gives 0.44. That supports a large change's direction, and not its size. The other quantities are unchecked. No measured shift was compared for Mo. No measured shift was compared for Te.", "limits": "There is no silicon channel, gate metal or fixed charge, and the layer was put at the interface by hand. The potentials have no explicit long-range electrostatics. PET-MAD's energies favour large dipoles more than r²SCAN's do, so it probably exaggerates differences between layers. The slab's free faces can set its gap. The melt's height is fixed by an assumed volume for each oxide, which the added thickness mostly repeats.", "note": "This is one small glass. Its step scatters from glass to glass by 0.6 to 1.2 V, depending on the layer, so only the mean of many is a prediction. A state's shares are as the DFT code divides it among the atoms, and another division would give other shares.", "zero_of_the_shifts": "The blank only adds HfO₂ to HfO₂, which should shift nothing, yet its vacuum step lies 0.26 ± 0.05 V from that of the stack with no layer, for an unknown cause. So the zero of these shifts is unsure by about that much, and those from the blank were mostly more negative than the measured ones.", "threshold_shift_of_all_cells_V": {"mean": -0.479, "standard_error": 0.072, "cells": 123, "mean_from_the_stack_with_no_layer": -0.195}, "r2SCAN": {"vacuum_step_hafnia_less_silica_eV": -1.135, "slab_gap_eV": 2.038, "highest_filled_state_shares": {"O": 0.95, "Si": 0.0, "Hf": 0.05, "Te": 0.0, "Mo": 0.0}, "lowest_empty_state_shares": {"O": 0.39, "Si": 0.0, "Hf": 0.03, "Te": 0.01, "Mo": 0.57}, "threshold_shift_V": 0.159, "largest_force_left_eV_per_angstrom": 0.079, "dopants": {"Mo": {"effective_coordination_number": 4.27, "oxygen_bond_angstrom": 1.808, "share_of_its_oxygens_on_Si": 0.07, "share_of_its_oxygens_on_Hf": 0.59}, "Te": {"effective_coordination_number": 3.42, "oxygen_bond_angstrom": 1.937, "share_of_its_oxygens_on_Si": 0.14, "share_of_its_oxygens_on_Hf": 0.57}}, "Si_O_Si_bridges": 46, "oxygens_on_one_Si": 4, "O_O_bonds": 0}, "structure_from_the_learned_potentials": {"cell_angstrom": [10.5, 10.5, 31.0], "elements": "O O O O O O Si O Si Si Si O O O O O Si Si Si O O O O O O Si Si Si O O O Si O O O O Si O O O O Si O O O O Si Si O O Si Si O O Si O O O O O Si Si Si Si O O O Si O O O Si O O Hf O O Hf O Hf O O O Hf O Hf O O O O Hf O Hf Hf Hf Hf O O O O O O Hf O O O Hf O Hf O O O O Hf O O Hf Hf O O O Hf O O Hf O Hf O O O Hf Hf O O O Hf Hf O O O O Hf O O O O O O Te Te O O O Mo O O Mo Mo O O O O O O Mo Mo O O O O O Mo O O", "tags": "101110011011010001010010011000100001011110010000100011110011111001010101211122122221221112212111211211222111121122221212211221122111221221112221111111111111111111111111111111", "positions_angstrom": [[7.761, 2.616, 9.955], [5.072, 6.774, 6.638], [5.748, 5.892, 10.002], [8.035, 4.364, 11.875], [2.145, 4.353, 14.483], [7.881, 7.636, 6.301], [1.552, 8.604, 6.644], [5.805, 8.436, 10.841], [4.178, 5.532, 9.945], [4.148, 9.952, 6.476], [8.288, 0.046, 11.845], [3.084, 6.942, 14.243], [2.979, 3.093, 6.546], [3.549, 3.615, 16.887], [3.766, 5.393, 8.368], [9.77, 1.144, 8.733], [4.413, 2.364, 6.777], [5.705, 8.945, 12.38], [8.202, 1.289, 9.137], [3.92, 4.143, 10.744], [1.189, 4.68, 8.127], [5.832, 3.13, 6.469], [9.796, 9.995, 12.195], [2.469, 7.542, 7.508], [9.342, 5.638, 5.58], [1.896, 6.857, 11.25], [3.489, 0.706, 12.067], [9.357, 4.074, 6.027], [6.7, 7.83, 8.493], [0.802, 9.751, 7.507], [1.064, 6.743, 9.888], [0.252, 5.694, 8.988], [4.373, 0.968, 5.929], [9.897, 6.681, 7.988], [2.63, 5.498, 6.045], [7.996, 6.857, 10.69], [3.447, 0.871, 8.93], [8.184, 1.616, 12.306], [0.747, 9.871, 10.085], [5.947, 2.935, 11.944], [9.748, 6.136, 12.517], [7.42, 2.819, 6.749], [1.883, 1.278, 8.747], [4.614, 4.931, 13.163], [0.444, 3.66, 5.939], [4.423, 2.023, 8.365], [1.805, 4.212, 6.671], [0.62, 0.262, 8.746], [7.17, 9.652, 12.628], [3.784, 10.035, 8.069], [9.432, 7.019, 6.448], [6.34, 7.835, 6.915], [4.542, 10.084, 12.656], [9.764, 4.965, 10.046], [6.578, 7.283, 10.009], [3.437, 6.755, 10.746], [8.34, 2.939, 5.341], [7.462, 1.465, 7.682], [5.42, 7.594, 13.265], [3.782, 0.681, 10.482], [4.502, 3.611, 12.175], [8.863, 5.597, 11.251], [4.627, 6.356, 14.014], [3.541, 6.37, 7.093], [8.438, 3.956, 7.425], [7.962, 0.054, 10.208], [2.795, 9.296, 5.771], [7.498, 2.886, 11.537], [5.598, 9.187, 6.351], [1.437, 8.232, 11.995], [0.24, 7.899, 5.904], [0.829, 9.724, 11.688], [7.722, 3.112, 23.641], [3.445, 3.175, 19.755], [0.684, 6.352, 21.435], [1.011, 3.611, 19.573], [7.722, 10.113, 23.642], [3.884, 1.358, 24.138], [1.09, 4.583, 22.045], [1.218, 6.607, 25.233], [7.766, 1.36, 25.598], [10.25, 6.609, 23.839], [10.249, 3.109, 23.841], [7.952, 3.174, 21.539], [2.513, 4.858, 25.609], [1.219, 3.107, 25.234], [0.601, 0.241, 15.494], [0.981, 8.936, 17.56], [10.028, 10.095, 20.481], [7.766, 4.859, 25.596], [6.473, 3.106, 25.228], [2.154, 6.163, 20.077], [9.136, 4.858, 24.126], [2.344, 3.156, 21.543], [4.024, 6.623, 20.941], [2.554, 4.586, 18.49], [0.072, 1.357, 25.654], [4.351, 7.778, 19.247], [6.228, 2.387, 21.115], [5.326, 1.356, 25.659], [3.767, 8.378, 21.974], [0.944, 8.371, 22.024], [1.219, 10.106, 25.234], [0.072, 4.859, 25.655], [2.472, 6.611, 23.652], [2.717, 6.319, 17.07], [6.175, 8.628, 19.55], [8.939, 4.909, 22.108], [5.494, 3.585, 19.703], [10.248, 10.107, 23.843], [3.081, 0.475, 16.992], [1.116, 1.374, 21.887], [4.997, 10.107, 23.846], [6.472, 6.606, 25.227], [2.513, 1.361, 25.611], [5.325, 8.356, 25.659], [7.876, 6.515, 21.408], [9.136, 1.358, 24.126], [8.718, 8.326, 22.029], [2.471, 3.112, 23.651], [7.723, 6.611, 23.641], [7.435, 1.046, 17.786], [5.801, 0.504, 16.582], [2.514, 8.36, 25.608], [3.885, 8.357, 24.137], [7.91, 7.669, 19.561], [4.966, 6.759, 17.36], [5.326, 4.857, 25.659], [7.765, 8.359, 25.596], [3.641, 2.258, 12.645], [4.192, 10.246, 21.257], [8.089, 10.158, 21.426], [0.071, 8.356, 25.656], [4.997, 3.107, 23.846], [3.749, 1.468, 22.025], [6.473, 10.106, 25.228], [9.136, 8.357, 24.126], [7.08, 4.751, 20.406], [9.354, 7.253, 17.168], [6.109, 9.733, 21.336], [4.997, 6.606, 23.844], [3.884, 4.857, 24.138], [2.471, 10.113, 23.652], [7.517, 10.442, 19.431], [1.023, 3.761, 17.052], [4.742, 10.387, 19.149], [3.884, 4.776, 21.883], [0.471, 6.308, 15.108], [2.212, 2.966, 15.739], [2.082, 7.58, 15.774], [9.698, 6.284, 20.126], [9.031, 2.624, 19.803], [5.22, 6.143, 15.49], [0.983, 10.114, 21.447], [8.863, 10.122, 17.08], [6.928, 6.039, 17.763], [8.603, 6.329, 18.336], [0.132, 10.388, 17.095], [1.697, 5.542, 12.2], [6.02, 8.557, 17.547], [3.857, 8.501, 16.456], [6.348, 2.604, 18.295], [1.934, 0.253, 12.329], [4.499, 5.309, 18.87], [10.114, 2.976, 18.454], [0.508, 5.255, 13.656], [0.582, 1.295, 18.256], [2.329, 10.042, 20.317], [8.809, 1.374, 22.06], [8.971, 2.246, 17.18], [9.375, 4.672, 18.096], [4.482, 10.073, 17.338], [5.991, 7.079, 21.076], [10.132, 3.834, 13.876]]}, "structure_after_r2SCAN": {"cell_angstrom": [10.5, 10.5, 31.0], "elements": "O O O O O O Si O Si Si Si O O O O O Si Si Si O O O O O O Si Si Si O O O Si O O O O Si O O O O Si O O O O Si Si O O Si Si O O Si O O O O O Si Si Si Si O O O Si O O O Si O O Hf O O Hf O Hf O O O Hf O Hf O O O O Hf O Hf Hf Hf Hf O O O O O O Hf O O O Hf O Hf O O O O Hf O O Hf Hf O O O Hf O O Hf O Hf O O O Hf Hf O O O Hf Hf O O O O Hf O O O O O O Te Te O O O Mo O O Mo Mo O O O O O O Mo Mo O O O O O Mo O O", "tags": "101110011011010001010010011000100001011110010000100011110011111001010101211122122221221112212111211211222111121122221212211221122111221221112221111111111111111111111111111111", "positions_angstrom": [[7.79, 2.622, 9.943], [5.072, 6.774, 6.638], [5.76, 5.878, 9.998], [8.015, 4.355, 11.866], [2.213, 4.264, 14.253], [7.881, 7.636, 6.301], [1.552, 8.604, 6.644], [5.816, 8.455, 10.793], [4.194, 5.502, 9.934], [4.148, 9.952, 6.476], [8.311, 0.038, 11.83], [3.132, 6.878, 14.042], [2.979, 3.093, 6.546], [3.641, 3.54, 16.622], [3.766, 5.393, 8.368], [9.77, 1.144, 8.733], [4.413, 2.364, 6.777], [5.733, 8.937, 12.337], [8.202, 1.289, 9.137], [3.941, 4.072, 10.659], [1.189, 4.68, 8.127], [5.832, 3.13, 6.469], [9.808, 9.963, 12.179], [2.469, 7.542, 7.508], [9.342, 5.638, 5.58], [1.904, 6.829, 11.215], [3.502, 0.66, 12.047], [9.357, 4.074, 6.027], [6.7, 7.83, 8.493], [0.802, 9.751, 7.507], [1.08, 6.758, 9.847], [0.252, 5.694, 8.988], [4.373, 0.968, 5.929], [9.897, 6.681, 7.988], [2.63, 5.498, 6.045], [7.992, 6.854, 10.701], [3.447, 0.871, 8.93], [8.232, 1.61, 12.291], [0.756, 9.858, 10.074], [5.959, 2.84, 11.88], [9.756, 6.105, 12.508], [7.42, 2.819, 6.749], [1.883, 1.278, 8.747], [4.674, 4.889, 13.003], [0.444, 3.66, 5.939], [4.423, 2.023, 8.365], [1.805, 4.212, 6.671], [0.62, 0.262, 8.746], [7.184, 9.656, 12.609], [3.784, 10.035, 8.069], [9.432, 7.019, 6.448], [6.34, 7.835, 6.915], [4.551, 10.045, 12.645], [9.766, 4.967, 10.048], [6.582, 7.274, 10.001], [3.456, 6.718, 10.748], [8.34, 2.939, 5.341], [7.462, 1.465, 7.682], [5.495, 7.561, 13.176], [3.804, 0.649, 10.469], [4.524, 3.541, 12.088], [8.856, 5.587, 11.25], [4.676, 6.302, 13.842], [3.541, 6.37, 7.093], [8.438, 3.956, 7.425], [7.963, 0.053, 10.202], [2.795, 9.296, 5.771], [7.519, 2.865, 11.522], [5.598, 9.187, 6.351], [1.437, 8.193, 11.976], [0.24, 7.899, 5.904], [0.839, 9.69, 11.671], [7.707, 3.068, 23.329], [3.548, 3.134, 19.464], [0.751, 6.306, 21.145], [1.111, 3.539, 19.301], [7.706, 10.069, 23.329], [3.868, 1.315, 23.826], [1.103, 4.534, 21.744], [1.203, 6.564, 24.921], [7.751, 1.317, 25.286], [10.235, 6.566, 23.527], [10.234, 3.065, 23.529], [7.976, 3.118, 21.221], [2.498, 4.814, 25.297], [1.203, 3.064, 24.922], [0.818, -0.064, 15.253], [1.128, 8.827, 17.443], [10.1, 10.064, 20.192], [7.75, 4.816, 25.284], [6.458, 3.063, 24.916], [2.222, 6.107, 19.783], [9.12, 4.815, 23.814], [2.373, 3.114, 21.225], [4.086, 6.583, 20.682], [2.627, 4.542, 18.23], [0.057, 1.314, 25.342], [4.417, 7.714, 18.975], [6.259, 2.334, 20.758], [5.311, 1.313, 25.347], [3.82, 8.352, 21.66], [0.986, 8.325, 21.724], [1.204, 10.063, 24.922], [0.056, 4.815, 25.343], [2.457, 6.568, 23.34], [2.8, 6.275, 16.829], [6.242, 8.568, 19.263], [8.946, 4.846, 21.796], [5.598, 3.515, 19.304], [10.233, 10.064, 23.53], [3.256, 0.447, 16.591], [1.141, 1.359, 21.592], [4.981, 10.064, 23.534], [6.457, 6.563, 24.915], [2.498, 1.317, 25.298], [5.31, 8.313, 25.347], [7.922, 6.461, 21.106], [9.121, 1.314, 23.814], [8.741, 8.274, 21.716], [2.456, 3.069, 23.338], [7.708, 6.568, 23.329], [7.564, 0.942, 17.434], [5.985, 0.385, 16.211], [2.498, 8.316, 25.296], [3.87, 8.314, 23.824], [7.974, 7.613, 19.262], [5.044, 6.697, 17.114], [5.31, 4.814, 25.347], [7.75, 8.316, 25.283], [3.66, 2.213, 12.612], [4.252, 10.223, 20.928], [8.15, 10.111, 21.097], [0.056, 8.313, 25.344], [4.982, 3.064, 23.534], [3.776, 1.418, 21.713], [6.458, 10.063, 24.916], [9.121, 8.314, 23.813], [7.146, 4.691, 20.046], [9.447, 7.213, 16.912], [6.162, 9.685, 21.014], [4.982, 6.563, 23.532], [3.868, 4.814, 23.825], [2.456, 10.07, 23.34], [7.581, 10.381, 19.101], [1.121, 3.741, 16.78], [4.791, 10.313, 18.8], [3.884, 4.747, 21.615], [0.585, 6.234, 15.013], [2.292, 2.892, 15.515], [2.151, 7.546, 15.57], [9.759, 6.233, 19.837], [9.128, 2.572, 19.516], [5.279, 6.019, 15.291], [1.043, 10.085, 21.193], [9.048, 10.043, 16.836], [7.025, 5.975, 17.458], [8.69, 6.265, 18.056], [0.318, 10.266, 16.877], [1.673, 5.466, 12.079], [6.115, 8.488, 17.261], [3.953, 8.429, 16.172], [6.482, 2.5, 17.935], [1.95, 0.216, 12.304], [4.582, 5.251, 18.582], [10.201, 2.911, 18.162], [0.542, 5.17, 13.571], [0.752, 1.264, 17.925], [2.369, 10.024, 20.039], [8.82, 1.328, 21.749], [9.102, 2.188, 16.88], [9.483, 4.617, 17.8], [4.626, 10.016, 16.984], [6.045, 7.014, 20.782], [10.158, 3.757, 13.804]]}, "run_times": ["melt and quench of 2 cells with the learned potential PET-MAD, 64 runs (174 atoms): 2,649 to 7,517 s each on 4 vCPUs (AMD EPYC, Intel Xeon).", "r²SCAN relaxation, 128 runs (174 atoms): 119 to 996 s each on 16 vCPUs (AMD EPYC, Intel Xeon).", "HSE06 single point, 4 runs (174 atoms): 611 to 1,104 s each on 16 vCPUs (AMD EPYC, Intel Xeon)."]}